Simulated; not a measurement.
{"formula": "CaCu3Zn2", "space_group": "Cmcm", "property": "optical response and colour of a metal", "method": {"name": "r²SCAN", "program": "dft", "known_error": "In our tests on 21 metals, its reflectance near 633 nm missed the measured one by 4 percentage points in the median, but by 19 to 28 in copper, TiN and AuAl₂, and in an earlier test by 38 in VN."}, "notes": ["The spectrum is that of independent particles, without local fields or spin–orbit coupling. The free electrons' damping isn't calculated, but taken as 0.1 eV. The transitions between bands are smeared by 0.1 eV, and their lifetimes, which would smooth peaks and dips, are left out.", "A reflectance is a flat surface's at normal incidence, and the colour is that of its mirror reflection in daylight. They and ε are means over polarisations. The film is free-standing and has that mean ε, and the sunlight is AM1.5G. The sphere is far smaller than the wavelength, and a value for a range is a mean over photon energy.", "r²SCAN puts the filled d bands of Cu too high, so any transitions from them begin too low, in a true metal by some tenths of an eV.", "The lowest plasmon is taken as the first energy at which ε₁ rises through zero with an ε₂ under 2, or under 5 if that zero is sharp. The strongest peak of energy loss can lie far higher. Over 8 eV ε₁ often grazes zero, so the plasmon can be many eV wide, and another zero could have counted. Its energy hasn't been tested against measurement."], "caution": "The crystal's structure or ground state is in some doubt; see the notes after the results.", "values": {"unscreened_plasma_energy_of_free_electrons_eV": 5.07, "least_unscreened_plasma_energy_over_polarisations_eV": 3.74, "polarisation_of_plasmon_and_onset": "along b", "lowest_plasmon_eV": 11.08, "interband_onset_eV": null, "reflectance_percent": {"450 nm": 66, "550 nm": 72, "633 nm": 75, "650 nm": 75}, "permittivity_at_633_nm": {"ε1": -16, "ε2": 14}, "interband_ε2": {"0.5 eV": 90, "0.75 eV": 50, "1 eV": 43, "1.25 eV": 37, "1.5 eV": 26, "2 eV": 13, "3 eV": 5.7, "5 eV": 4.4}, "plasmonic_quality_−ε1/ε2_at_633_nm": 1.1, "colour_CIELAB": {"L*": 88, "a*": 0, "b*": 5, "C*": 5}, "sunlight_absorbed_by_an_opaque_piece_percent": 26, "daylight_through_a_10_nm_film_percent": 31, "width_of_hyperbolic_range_eV": 0.0, "absorption_of_a_small_sphere_in_water_um2_per_um3": {"400 to 700 nm": 24, "700 to 1350 nm": 3.0}, "mean_interband_ε2_from_800_to_2500_nm": 46}, "structure": {"cell": {"a": 9.597, "b": 8.265, "c": 4.97}, "sites": [["Ca", "4c", 0, 0.1902, 0.25], ["Cu", "4c", 0, 0.5664, 0.25], ["Cu", "8g", 0.1925, 0.7622, 0.25], ["Zn", "8e", 0.2775, 0, 0]], "relaxed_in": "r²SCAN", "starting_structure": "a calculated one from the Alexandria database"}, "ground_state": {"method": "r²SCAN", "program": "dft", "energy_above_hull_meV_per_atom": 43, "magnetic_order": "none"}, "notes_on_the_results": {"notes": ["The free electrons' plasma energy is 5.07 eV (3.7 along a, 5.6 along b and 5.6 along c). The plasmon is given for light polarised along b, where the crystal conducts best. With the transitions between bands, the lowest plasmon lies at 11.08 eV, where that polarisation's ε₁ rises through zero and ε₂, with the free electrons' part, is 1.1.", "For light polarised along b, the ε₂ of the transitions between bands is already over 1 at 0.3 eV, the lowest energy that is looked at, so no onset is given. A clear window, in which it stays under 1 just above the plasmon, is looked for only where the plasmon lies under 5 eV.", "At 633 nm, by axis, ε is −13 + 18i along a, −17 + 10i along b and −16 + 14i along c. Depending on the polarisation, it reflects 69% along a, 80% along b and 75% along c, a contrast of 11 points.", "The absorption of a small sphere of it in water has no strong, clear peak between 0.5 and 5 eV, but rises to 115 μm² per μm³ by 5 eV. The sphere's plasmon needs ε₁ near −3.5 and a small ε₂.", "From 1.00 eV to 1.20 eV, ε₁ is negative for one polarisation and positive for another. But to count as hyperbolic it has to be larger in size than ε₂ in both, and no such range is 0.05 eV wide. Within that stretch it comes nearest at 1.08 eV, where ε is 3.9 + 38i along a, −49 + 39i along b and −32 + 53i along c.", "The remaining notes are on the crystal's structure and ground state.", "Another structure of this formula, one from Alexandria in space group P6/mmm, lies 43 meV per atom below the crystal."]}, "run_times": {"this_property": ["r²SCAN single point with independent-particle optics (12 atoms, 336 k-points, 168-point k-mesh for the optics, 161 bands, k·p interpolation between the k-points): 3.5 min on 4 vCPUs (Intel Xeon)."]}}